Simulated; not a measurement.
{"formula": "Pd13In2", "space_group": "P-1", "property": "relaxed structure and formation energy", "method": {"name": "r²SCAN", "program": "dft", "known_error": "On alloys and other crystals with few anions or none in our tests, it missed measured formation enthalpies by 0.05 eV per atom and volumes by 1.5% on average. Its competing phases and elements may have used any of our builds. Put on one zero, their energies agreed within 0.13 meV per atom in nine of ten, but about one magnetic run in fifty ended in another state."}, "notes": ["A learned potential took the relaxation's first steps, and DFT finished it. No distortion of lower symmetry was looked for, except any that an order of spins or orbitals brings, so the crystal may be unstable against one.", "The hull is built from a list of measured and predicted phases of these elements, in the same method. Most of those were relaxed by a learned potential and then loosely by DFT, which in a few left the potential's cell as it was.", "In our tests the cohesive energies of 22 transition metals missed by 0.4 eV per atom on average, and a compound carries its elements' errors in proportion.", "The states at the Fermi level are averaged over about 0.1 eV.", "A label such as Pd1 counts that element's sites, in the structure's order.", "The formation energy is relative to fcc Pd (ferromagnetic in r²SCAN, unlike the real metal; the moments lower that metal by about 10 meV per Pd atom) and tetragonal In.", "Our list of phases has no other structure of this formula, so none was compared."], "structure": {"cell": {"a": 6.194, "b": 6.275, "c": 6.89, "alpha": 68.06, "beta": 69.35, "gamma": 84.15}, "sites": [["Pd", "1a", 0, 0, 0], ["Pd", "2i", 0.0691, 0.7405, 0.398], ["Pd", "2i", 0.196, 0.2058, 0.1943], ["Pd", "2i", 0.2683, 0.9367, 0.5987], ["Pd", "2i", 0.3301, 0.6675, 0.9998], ["Pd", "2i", 0.398, 0.3993, 0.3932], ["Pd", "2i", 0.4687, 0.13, 0.7993], ["In", "2i", 0.1451, 0.4656, 0.7817]], "relaxed_in": "r²SCAN", "before_relaxation": {"source": "a calculated one from the Alexandria database", "space_group": "P-1", "cell": {"a": 6.255, "b": 6.336, "c": 6.969, "alpha": 68.06, "beta": 69.33, "gamma": 84.06}, "sites": [["Pd", "1a", 0, 0, 0], ["Pd", "2i", 0.0693, 0.7404, 0.3981], ["Pd", "2i", 0.1961, 0.2054, 0.1945], ["Pd", "2i", 0.2683, 0.937, 0.5987], ["Pd", "2i", 0.3307, 0.6677, 0.9998], ["Pd", "2i", 0.398, 0.3991, 0.3934], ["Pd", "2i", 0.4688, 0.1299, 0.7993], ["In", "2i", 0.1447, 0.4654, 0.782]]}}, "values": {"formation_energy_eV_per_atom": -0.257, "energy_above_hull_meV_per_atom": 19, "cohesive_energy_eV_per_atom": 4.13, "band_gap_eV": 0.0, "states_at_fermi_level_per_eV_per_atom": 1.14, "unenhanced_sommerfeld_coefficient_mJ_per_K2_per_mol_of_atoms": 2.68, "density_g_per_cm3": 11.53, "volume_Å3_per_atom": 15.49, "magnetic_order": "none", "dimensions_of_bonding": 3, "is_polar": false, "nearest_neighbours_Å": {"Pd–In": 2.74, "Pd–Pd": 2.76}, "neighbours": {"Pd1, Pd3 and Pd5": "10 Pd at 2.76 to 2.84 Å and 2 In at 2.80 to 2.85 Å [cuboctahedron]", "Pd2 and Pd6": "2 In at 2.74 to 2.77 Å and 10 Pd at 2.76 to 2.90 Å [cuboctahedron]", "Pd4 and Pd7": "11 Pd at 2.76 to 2.84 Å and 1 In at 2.75 to 2.81 Å [cuboctahedron]", "In": "11 Pd at 2.74 to 2.85 Å and 1 In at 3.08 Å [cuboctahedron]"}, "lowest_mixture_of_other_formulas": [{"formula": "Pd8In", "space_group": "I4/mmm", "share_of_atoms": 0.75, "formation_energy_eV_per_atom": -0.231, "structure_is_from": "Alexandria"}, {"formula": "Pd4In", "space_group": "I4/m", "share_of_atoms": 0.25, "formation_energy_eV_per_atom": -0.414, "structure_is_from": "our own calculations"}], "energy_above_that_mixture_meV_per_atom": 19}, "notes_on_the_results": {"notes": ["The relaxed crystal is itself among the listed phases, one from Alexandria.", "No lower state came from starting with parallel or opposed spins."]}, "run_times": {"relaxation_and_ground_state": ["The learned potential PET-MAD, first guess at the structure, which DFT may not use (15 atoms): 15 s on 4 vCPUs (AMD EPYC).", "r²SCAN single point, 15 runs (15 atoms): from 15 s (150 k-points, spin-polarised, light settings) to 70 s (384 k-points) on 16 vCPUs, summing to 9.1 min.", "r²SCAN relaxation, 2 runs (15 atoms): 19 s (180 k-points, 5 steps) and 36 s (384 k-points, 4 steps) on 16 vCPUs (AMD EPYC).", "r²SCAN single point with band energies (15 atoms, 245 k-points, bands at 533 k-points): 67 s on 16 vCPUs (Intel Xeon).", "Together these used 3.0 vCPU-hours."]}}